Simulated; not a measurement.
{"formula": "AlN", "space_group": "F-43m", "property": "effective masses", "method": {"name": "r²SCAN without spin–orbit coupling or phonons, as the bare bands' conductivity masses, averaged over each edge's carriers at 300 K", "program": "The DFT code and BoltzTraP2 26.3.1", "known_error": "In our tests against HSE06 with spin–orbit coupling, r²SCAN's mean masses were 8% off for the electrons of 12 semiconductors and 13% off for the holes of nine, which were mostly too light."}, "notes": ["The distance to the next band is the least at one k-point, among the states within 0.1 eV of the edge.", "The remaining notes are on the crystal's structure and ground state.", "The gap in r²SCAN is typically 20 to 30% too narrow, by our tests."], "caution": "The crystal's structure or ground state is in some doubt; see the notes after the results.", "values": {"electron_mass_mₑ": 0.38, "electron_density_of_states_mass_mₑ": 0.8, "effective_density_of_conduction_states_at_300_K_per_cm3": 1.8e+19, "conduction_bottom_at": "X", "distance_to_the_next_conduction_band_eV": "over 5", "hole_mass_mₑ": 1.4, "hole_density_of_states_mass_mₑ": 8.5, "effective_density_of_valence_states_at_300_K_per_cm3": 6.2e+20, "valence_top_at": "Γ", "distance_to_the_next_valence_band_eV": 0.0}, "structure": {"cell": {"a": 4.37}, "sites": [["Al", "4a", 0, 0, 0], ["N", "4c", 0.25, 0.25, 0.25]], "relaxed_in": "r²SCAN", "starting_structure": "a calculated one from the Materials Cloud three-dimensional crystals database, as copied in the data set Massive Atomic Diversity"}, "ground_state": {"method": "r²SCAN", "program": "dft", "energy_above_hull_meV_per_atom": 24, "magnetic_order": "none"}, "notes_on_the_results": {"notes": ["Electrons, whose edge lies at X: 0.38 mₑ in all directions. Their density-of-states mass, with all bands and valleys, is 0.80 mₑ. At the edge's own wavevector, the next band lies 5.54 eV higher. Among the states within 0.1 eV of the edge, that vertical distance falls to about 5.48 eV.", "Three bands meet at the valence top.", "The remaining notes are on the crystal's structure and ground state.", "The crystal lies 24 meV per atom above another structure of this formula, a measured one (COD 9008860) in space group P6_3mc."]}, "run_times": {"this_property": ["r²SCAN single point with band energies, 7 runs (2 atoms, 432 k-points): from 1 s (bands at 84 k-points) to 3 s (bands at 320 k-points) on 4 vCPUs, summing to 12 s.", "BoltzTraP2, band interpolation and Boltzmann transport (2 atoms, 4 bands, 648 irreducible k-points): 1.9 min on 4 vCPUs (Intel Xeon).", "Together these used 8.5 vCPU-minutes."]}}